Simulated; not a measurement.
{"formula": "CsNaYCl5", "space_group": "C2/c", "property": "Bader charges", "method": {"name": "r²SCAN+rVV10, with Bader's analysis of the density", "program": "our DFT code", "known_error": "In our tests on over 100 crystals, our DFT code's and VASP's mean charges of an element differed by 0.01 e in the median, and by about 0.3 e at most, in perchlorates, where our DFT code's match a calculation with all the electrons."}, "notes": ["A Bader charge is not an oxidation state: in a salt it's usually smaller, and in an alloy it also counts how the atoms share the space.", "Our own script averages the atoms' charges, and gives any maximum of the density on a bond between two like atoms of a non-metal or metalloid to those atoms.", "The remaining notes are on the crystal's structure and ground state.", "The gap of a halide in r²SCAN+rVV10 is typically 25 to 35% too narrow, by our tests."], "values": {"mean_charges_e": {"Cs": 0.88, "Na": 0.89, "Y": 2.19, "Cl": -0.79}, "mean_basin_volumes_Å3": {"Cs": 39.0, "Na": 10.4, "Y": 13.9, "Cl": 36.8}}, "structure": {"cell": {"a": 8.507, "b": 12.721, "c": 9.925, "beta": 105.73}, "sites": [["Cs", "4e", 0, 0.3443, 0.25], ["Na", "4e", 0, 0.6743, 0.25], ["Y", "4a", 0, 0, 0], ["Cl", "4e", 0, 0.0722, 0.25], ["Cl", "8f", 0.0955, 0.19, 0.5867], ["Cl", "8f", 0.1926, 0.4421, 0.9564]], "relaxed_in": "r²SCAN+rVV10", "starting_structure": "a calculated one from the Alexandria database"}, "ground_state": {"method": "r²SCAN+rVV10", "program": "our DFT code", "energy_above_hull_meV_per_atom": 69, "magnetic_order": "none"}, "notes_on_the_results": {"notes": ["The basins leave out 4% of the cell, where the density is under 0.001 electrons per bohr³."]}, "run_times": {"this_property": ["Our DFT code, r²SCAN+rVV10 single point with Bader charges (16 atoms, 84 k-points): 16 s on 16 vCPUs (Intel Xeon)."]}}